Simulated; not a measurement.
{"formula": "Na4AlV3O8", "space_group": "C2/m", "property": "band gap", "method": {"name": "HSE06, without phonons or spin–orbit coupling", "program": "dft", "known_error": "In our tests on seven magnetic oxides of Ti or V, HSE06's gap was 0.9 to 2.2 eV wider than the measured one."}, "notes": ["Whether the gap is direct is left open, since the calculated cell is nearly 4 copies of a smaller one, whose bands it folds together.", "Excitations within a partly filled d shell can absorb light far below this gap.", "The remaining notes are on the crystal's structure and ground state.", "r²SCAN+U can choose the wrong magnetic order, or give one to a crystal that really has none.", "With a U, an order of the d orbitals can distort a crystal far more than it really does."], "caution": "The crystal's structure or ground state is in some doubt; see the notes after the results.", "values": {"band_gap_eV": 2.65, "gap_type": null, "least_direct_gap_eV": null, "sizes_of_the_largest_moments_within_atomic_spheres_μB": {"V": 1.54}}, "structure": {"cell": {"a": 10.405, "b": 5.917, "c": 6.331, "beta": 122.89}, "sites": [["Na", "2a", 0, 0, 0], ["Na", "2b", 0, 0.5, 0], ["Na", "4e", 0.25, 0.25, 0], ["Al", "2c", 0, 0, 0.5], ["V", "2d", 0, 0.5, 0.5], ["V", "4f", 0.25, 0.25, 0.5], ["O", "4i", 0.2254, 0, 0.6939], ["O", "4i", 0.264, 0, 0.2976], ["O", "8j", 0.0121, 0.2408, 0.3016]], "relaxed_in": "r²SCAN+U (U = 1 eV on V)", "starting_structure": "a calculated one from the Alexandria database"}, "ground_state": {"method": "r²SCAN+U", "program": "dft", "energy_above_hull_meV_per_atom": 20, "band_gap_eV": 1.13, "magnetic_order": "ferrimagnetic", "kind_of_order_is_decided_in_this_method": false}, "notes_on_the_results": {"notes": ["The remaining notes are on the crystal's structure and ground state.", "The crystal's relaxation began in space group R-3m with 16 atoms in the primitive cell, and didn't keep that symmetry.", "The magnetic order is undecided, since the lowest states are too close to rank with confidence.", "The gap depends on the order: in r²SCAN+U and on the same k-points, another state, with opposed spins and no net moment, has a gap that is 0.08 eV wider."]}, "run_times": {"this_property": ["HSE06 single point with band energies (16 atoms, 48 k-points, bands at 3 k-points, spin-polarised): 43 s on 16 vCPUs (Intel Xeon)."]}}